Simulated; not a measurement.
{"formula": "Ba7Fe6S14", "space_group": "C2/c", "property": "magnetic ground state among collinear orders", "method": {"name": "r²SCAN+rVV10", "program": "dft", "known_error": "On insulators without a U in our tests, it told rightly whether a magnet has a net moment or is an antiferromagnet in 124 of 135, missed measured ordered moments by 0.4 μB on average, and gave an order to 9 of 22 that really have none. Its competing phases and elements may have used one too. Put on one zero, their energies agreed within 0.13 meV per atom in nine of ten, but about one magnetic run in fifty ended in another state."}, "notes": ["The moments are spins alone, and a site's is that within a sphere whose radius is about 0.4 of its atom's shortest bond.", "A label such as Fe1 counts that element's sites, in the structure's order.", "Without a U, the gap in r²SCAN+rVV10 of a compound with moments on an open d shell can be several times too narrow."], "caution": "Some of these results are doubtful; see the notes after them.", "structure": {"cell": {"a": 25.46, "b": 8.203, "c": 14.877, "beta": 118.49}, "sites": [["Ba", "4e", 0, 0.1757, 0.25], ["Ba", "8f", 0.0093, 0.2872, 0.5755], ["Ba", "8f", 0.1735, 0.0392, 0.233], ["Ba", "8f", 0.1823, 0.4706, 0.8735], ["Fe", "8f", 0.1361, 0.2346, 0.515], ["Fe", "8f", 0.1372, 0.0741, 0.9511], ["Fe", "8f", 0.14, 0.4521, 0.0877], ["S", "8f", 0.0702, 0.0299, 0.4998], ["S", "8f", 0.0758, 0.4455, 0.4247], ["S", "8f", 0.0853, 0.1583, 0.7892], ["S", "8f", 0.0874, 0.3577, 0.1649], ["S", "8f", 0.1933, 0.1394, 0.4468], ["S", "8f", 0.1942, 0.3233, 0.6796], ["S", "8f", 0.1987, 0.2611, 0.0678]], "relaxed_in": "r²SCAN+rVV10", "starting_structure": "a measured one from the Crystallography Open Database"}, "values": {"magnetic_order": "antiferromagnetic", "kind_of_order_is_decided_in_this_method": true, "net_moment_μB_per_formula_unit": 0.0, "site_moments_μB": {"Fe1": [3.29, -3.29], "Fe2": [3.33, -3.33], "Fe3": [3.36, -3.36], "S1": [0.16, -0.16], "S2": [0.17, -0.17], "S3": [0.11, -0.11], "S4": [0.11, -0.11], "S5": [0.18, -0.18], "S6": [0.16, -0.16]}, "list_of_orders": [{"order": "the ground state's order (spins opposed in none of the Fe1–Fe2 pairs at 2.72 Å, all of the Fe2–Fe3 pairs at 3.71 Å, none of the Fe2–Fe2 pairs at 6.00 Å and half of the Fe1–Fe3 pairs at 6.19 Å)", "energy_meV_per_magnetic_atom": -61}, {"order": "spins opposed in none of the Fe1–Fe2 pairs at 2.72 Å, all of the Fe2–Fe3 pairs at 3.71 Å, half of the Fe2–Fe2 pairs at 6.00 Å and half of the Fe1–Fe3 pairs at 6.19 Å", "energy_meV_per_magnetic_atom": -56}, {"order": "spins opposed in none of the Fe1–Fe2 pairs at 2.72 Å, none of the Fe2–Fe3 pairs at 3.71 Å, all of the Fe2–Fe2 pairs at 6.00 Å and all of the Fe1–Fe3 pairs at 6.19 Å", "energy_meV_per_magnetic_atom": -23}, {"order": "parallel spins", "energy_meV_per_magnetic_atom": 0}, {"order": "spins opposed in all of the Fe1–Fe2 pairs at 2.72 Å, all of the Fe2–Fe3 pairs at 3.71 Å, all of the Fe2–Fe2 pairs at 6.00 Å and all of the Fe1–Fe3 pairs at 6.19 Å", "energy_meV_per_magnetic_atom": 30}]}, "ground_state": {"method": "r²SCAN+rVV10", "program": "dft", "energy_above_hull_meV_per_atom": 0}, "notes_on_the_results": {"notes": ["By their coarse meshes of k-points, the list's energies can be several meV off.", "Spins are parallel out to 2.77 Å, and opposed in all of the Fe2–Fe3 pairs at 3.69 Å.", "This is the lowest state found from 60 collinear starts. The list's distances and energies, per Fe, are from rougher runs with fewer k-points, on the structure relaxed from parallel spins. With the two compared states relaxed and with the full k-points, this state lies 67 meV per Fe below parallel spins. The list leaves out further states, from −19.4 up."]}}